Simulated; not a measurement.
{"formula": "FrTcF6", "space_group": "R-3m", "property": "refractive index and optical absorption", "method": {"name": "r²SCAN by independent particles, moved to HSE06's gap, without excitons, local fields, phonons or spin–orbit coupling", "program": "dft", "known_error": "We have no test on magnets, and in our tests on 54 other crystals with direct gaps over 1.2 eV, it missed the refractive index measured below the gap by 3% on average."}, "notes": ["Spin–orbit coupling, which is left out, may change the gap and this spectrum.", "The onsets share the error of HSE06's gap. In our one test on a magnet of a 4d or 5d metal HSE06's gap was about 2 eV wider than the measured one, and in 44 magnetic insulators of 3d metals it missed by 0.7 eV on average.", "Coordinates of k are in the reciprocal axes of the conventional cell.", "The remaining notes are on the crystal's structure and ground state.", "Nearly all the compounds of Fr from which the hull is built are copies of like elements' compounds, so a missing competing phase is likelier than usual.", "r²SCAN can choose the wrong magnetic order, or give one to a crystal that really has none."], "caution": "Some of these results are doubtful; see the notes after them.", "values": {"refractive_index_at_long_wavelengths": 1.59, "electronic_permittivity": 2.54, "refractive_index_at_589_nm": 1.71, "birefringence_at_long_wavelengths": 0.01, "birefringence_at_589_nm": 0.062, "abbe_number": null, "onset_of_direct_absorption_at_1_per_μm_eV": 2.06, "onset_above_band_gap_eV": 0.08, "onset_of_direct_absorption_at_10_per_μm_eV": 5.37, "direct_absorption_at_589_nm_per_μm": 2.6, "efficiency_of_an_ideal_solar_cell_0.5_μm_thick_by_direct_absorption_percent": 6.2}, "structure": {"cell": {"a": 8.14, "c": 8.17}, "sites": [["Fr", "3a", 0, 0, 0], ["Tc", "3b", 0, 0, 0.5], ["F", "18h", 0.1083, 0.8917, 0.6337]], "relaxed_in": "r²SCAN", "starting_structure": "a guess, made by putting other elements into another crystal's structure, with its cell estimated from like compounds, by learned potentials and a fit to DFT's volumes"}, "ground_state": {"method": "r²SCAN", "program": "dft", "energy_above_hull_meV_per_atom": 0, "magnetic_order": "ferromagnetic", "kind_of_order_is_decided_in_this_method": false}, "notes_on_the_results": {"notes": ["Every transition is moved up by 1.66 eV, which makes the least direct gap 1.99 eV, as in HSE06. That is also its band gap.", "The transition across r²SCAN's least direct gap, at the zone-boundary point k = (0.5, 0.5, 0), is forbidden or nearly so: its Kane energy 2|p|²/m is under 0.01 eV. No transition at that point up to 3.0 eV higher has a mean Kane energy of 1 eV.", "The polarisations' onsets lie close together: their spread, from where one reaches 1 per μm to where all do, is 0.04 eV.", "Up to 9 eV, the mean ε₂, smoothed by 0.1 eV, has 5 peaks, of which the lowest in energy and the most prominent are 0.30 at 2.2 eV, 2.4 at 5.6 eV, 2.7 at 6.4 eV and 3.7 at 7.2 eV.", "Light of 589 nm lies above the direct gap, so the index there is the real part of a complex one, which we haven't tested and which can change fast with the wavelength. The mean index doesn't rise from 656 nm to 486, where it is 1.64 and 1.60, so it has no Abbe number.", "Sunlight (AM1.5G) offers 14.9 mA/cm² above the band gap of 1.99 eV, of which a film 500 nm thick on a mirror, with no reflection at its front, absorbs 4.1. With only the radiative loss of a perfect absorber with that gap, a film's efficiency would be 6.2%. That is as uncertain as the absorption near the edge.", "The shift exceeds the gap that it corrects, so the strength of the absorption near the edge is uncertain. Where that absorption is strong, the index is uncertain too, even at long wavelengths. In a magnet one shift for all transitions is crude, and those within an ion's own shell, which colour many such crystals, are missing. Its magnetic order, with its orbitals, has less symmetry than the given structure, and so adds to any difference between polarisations. Domains, or warmth, would average that part out.", "The order of its spins splits polarisations that the given structure makes alike, so the spread of the onsets is unsure, and the birefringence may owe something to that order.", "The remaining notes are on the crystal's structure and ground state.", "The magnetic order is undecided, since the lowest states are too close to rank with confidence.", "A distortion to a lower symmetry strains the crystal by up to 0.4% and shifts atoms by up to 0.03 Å, which is averaged out in the structure that is given.", "Without a U, the gap in r²SCAN of a compound with moments on an open d shell can be several times too narrow."]}, "run_times": {"this_property": ["HSE06 single point with band energies (8 atoms, 45 k-points, bands at 5 k-points, spin-polarised): 26 s on 16 vCPUs (AMD EPYC).", "r²SCAN single point with independent-particle optics, 2 runs (8 atoms, 240 k-points, spin-polarised): 24 s (1 k-point for the optics, 16 empty bands) and 3.1 min (36 empty bands, k·p interpolation between the k-points) on 16 vCPUs (AMD EPYC).", "Together these used 63 vCPU-minutes."]}}